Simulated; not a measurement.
{"material": "amorphous SiO₂/largely crystalline HfO₂ with an oxide layer of 50% La and 50% Mo", "family": "dipole layers between amorphous silica and largely crystalline hafnia", "design": {"dopant": "La", "codopant": "Mo", "share": 50}, "added_cations_1e14_per_cm2": {"La": 3.63, "Mo": 3.63}, "method": "Learned potentials made this structure. NEP89 quenched the two films, and PET-MAD relaxed them, and then, with every mass set to 25 u, melted the middle of the stack at 5000 K, held it at 3200 K for 4.5 ps, cooled it to 1400 K in 9 ps and then to 100 K, and relaxed it. r²SCAN at 500 eV (PAW, Γ point, dipole correction) then relaxed it for up to 12 steps, towards 0.12 eV/Å. Atoms tagged 0 stayed where the potentials put them, and those tagged 2 moved as one body. The undoped stacks' and crystalline oxides' values were calculated beforehand in the DFT code, with the same PAW files. A threshold shift is the vacuum step of a blank, which is the same stack with a layer of HfO₂, less this stack's.", "check_against_measurements": "This method missed its check: for six elements, differences between mean shifts were 0.32 V off, where 0.25 was allowed and predicting no change gives 0.44. That supports a large change's direction, and not its size. The other quantities are unchecked. No measured shift was compared for Mo.", "limits": "There is no silicon channel, gate metal or fixed charge, and the layer was put at the interface by hand. The potentials have no explicit long-range electrostatics. PET-MAD's energies favour large dipoles more than r²SCAN's do, so it probably exaggerates differences between layers. The slab's free faces can set its gap. The melt's height is fixed by an assumed volume for each oxide, which the added thickness mostly repeats.", "note": "This is one small glass. Its step scatters from glass to glass by 0.6 to 1.2 V, depending on the layer, so only the mean of many is a prediction. A state's shares are as the DFT code divides it among the atoms, and another division would give other shares.", "zero_of_the_shifts": "The blank only adds HfO₂ to HfO₂, which should shift nothing, yet its vacuum step lies 0.26 ± 0.05 V from that of the stack with no layer, for an unknown cause. So the zero of these shifts is unsure by about that much, and those from the blank were mostly more negative than the measured ones.", "threshold_shift_of_all_cells_V": {"mean": -0.446, "standard_error": 0.066, "cells": 127, "mean_from_the_stack_with_no_layer": -0.179}, "r2SCAN": {"vacuum_step_hafnia_less_silica_eV": -0.305, "slab_gap_eV": 2.388, "highest_filled_state_shares": {"O": 0.96, "Si": 0.0, "Hf": 0.04, "Mo": 0.0, "La": 0.0}, "lowest_empty_state_shares": {"O": 0.36, "Si": 0.0, "Hf": 0.03, "Mo": 0.59, "La": 0.02}, "threshold_shift_V": -0.924, "largest_force_left_eV_per_angstrom": 0.097, "dopants": {"La": {"effective_coordination_number": 5.63, "oxygen_bond_angstrom": 2.432, "share_of_its_oxygens_on_Si": 0.0, "share_of_its_oxygens_on_Hf": 0.67}, "Mo": {"effective_coordination_number": 3.92, "oxygen_bond_angstrom": 1.791, "share_of_its_oxygens_on_Si": 0.0, "share_of_its_oxygens_on_Hf": 0.47}}, "Si_O_Si_bridges": 48, "oxygens_on_one_Si": 0, "O_O_bonds": 0}, "structure_from_the_learned_potentials": {"cell_angstrom": [10.5, 10.5, 30.0], "elements": "O Si O O Si Si O O O O O Si O Si O Si O O Si O O O O Si Si O Si O Si O Si O O O Si Si O O Si O O O Si O Si O Si Si Si O O O Si Si O O O Si O O O O O O O Si O O O O O O O O O Hf Hf O O O O O O O O Hf O O O O O O O Hf O O O O O O Hf Hf O O O O Hf O Hf Hf O O O Hf Hf O O O O Hf O O O Hf O Hf O O O Hf Hf Hf O Hf O Hf O Hf Hf Hf Hf O O Hf O O Mo O O Mo O O La La O Mo O La O O O O O O Mo O O O O La", "tags": "10000011001001100010110110111100101010111001000100110000111000100000101021221112222212211222121221111221111112211112122111212222222222111122111111111111111111111111111111", "positions_angstrom": [[8.434, 9.428, 9.532], [5.124, 1.172, 6.13], [5.323, 3.706, 8.468], [8.865, 1.651, 5.832], [7.66, 2.62, 6.351], [10.136, 1.412, 6.802], [4.163, 4.512, 16.224], [3.712, 0.416, 10.303], [8.237, 4.099, 6.099], [4.528, 6.225, 8.474], [0.311, 8.46, 12.258], [8.641, 9.618, 7.959], [7.549, 8.554, 5.108], [3.531, 0.931, 11.837], [3.076, 2.476, 11.817], [0.167, 6.698, 8.494], [8.772, 8.165, 7.257], [3.753, 8.69, 8.934], [2.828, 9.98, 9.322], [9.89, 0.076, 7.681], [9.91, 4.317, 10.078], [5.032, 0.954, 12.469], [0.75, 8.021, 7.697], [9.82, 7.367, 11.482], [1.0, 9.915, 11.753], [2.434, 0.303, 7.993], [7.33, 8.678, 10.456], [10.346, 0.514, 12.08], [2.334, 3.49, 10.816], [3.3, 4.328, 9.854], [5.025, 7.752, 8.518], [9.002, 6.321, 5.289], [6.187, 1.77, 10.191], [10.246, 2.674, 7.831], [9.261, 1.686, 11.756], [6.013, 2.256, 8.664], [8.009, 3.113, 19.144], [3.163, 4.462, 7.07], [10.296, 2.859, 9.421], [0.114, 2.931, 15.083], [7.758, 1.343, 12.252], [3.552, 1.296, 5.749], [1.809, 5.321, 6.768], [2.377, 10.443, 12.496], [9.44, 5.14, 6.317], [1.423, 5.681, 8.321], [2.34, 0.419, 6.383], [10.321, 4.479, 11.668], [8.935, 7.883, 5.649], [7.305, 10.165, 7.235], [1.464, 9.66, 10.201], [9.692, 3.147, 12.373], [4.047, 4.688, 8.462], [1.264, 8.144, 6.148], [5.156, 1.198, 7.767], [0.493, 4.634, 6.048], [6.261, 7.835, 9.586], [6.371, 0.866, 11.539], [9.293, 1.804, 10.134], [9.471, 5.82, 7.795], [0.996, 1.225, 5.978], [10.416, 8.448, 5.244], [9.867, 5.931, 12.276], [2.024, 6.709, 5.902], [6.22, 2.295, 5.639], [6.49, 9.203, 6.187], [7.465, 2.416, 7.955], [5.609, 8.139, 7.042], [10.35, 7.151, 9.986], [2.268, 9.375, 5.861], [1.325, 2.578, 9.905], [5.518, 10.246, 5.452], [4.375, 4.963, 24.842], [3.077, 0.309, 18.988], [6.859, 10.212, 23.075], [8.334, 3.212, 24.462], [9.489, 6.781, 20.738], [8.204, 8.459, 20.989], [0.267, 6.38, 19.178], [1.609, 3.209, 23.076], [4.377, 8.461, 24.839], [6.856, 3.213, 23.079], [9.582, 3.221, 22.874], [4.377, 1.462, 24.839], [2.918, 1.52, 21.127], [5.744, 4.963, 23.369], [4.334, 10.214, 22.882], [6.498, 10.152, 15.034], [5.614, 10.189, 19.396], [1.609, 6.709, 23.078], [1.935, 1.457, 24.889], [9.629, 1.464, 24.828], [0.246, 10.421, 19.185], [0.496, 4.959, 23.361], [0.239, 4.951, 21.198], [7.189, 8.463, 24.89], [1.934, 4.957, 24.891], [0.23, 1.484, 21.232], [0.183, 8.439, 21.238], [1.549, 1.638, 17.341], [9.612, 10.024, 17.462], [0.499, 8.458, 23.359], [4.331, 6.714, 22.884], [5.449, 4.906, 21.191], [3.143, 8.494, 20.396], [2.773, 3.214, 19.154], [6.776, 1.456, 19.534], [0.175, 3.245, 19.264], [6.741, 8.442, 19.616], [0.499, 1.458, 23.358], [7.19, 1.461, 24.889], [8.233, 1.361, 20.928], [8.166, 10.098, 18.96], [9.478, 10.142, 20.776], [4.081, 10.288, 20.758], [1.935, 8.46, 24.89], [2.669, 1.821, 15.016], [6.858, 6.712, 23.08], [1.612, 10.21, 23.073], [4.071, 3.257, 20.798], [1.36, 4.687, 17.56], [5.492, 8.415, 21.271], [9.628, 4.964, 24.835], [9.35, 3.233, 20.779], [9.629, 8.46, 24.83], [8.335, 6.71, 24.463], [4.329, 3.217, 22.884], [9.582, 6.713, 22.874], [7.187, 4.962, 24.892], [3.08, 3.208, 24.468], [8.335, 10.21, 24.46], [5.746, 1.461, 23.368], [9.585, 10.213, 22.874], [3.082, 10.208, 24.465], [8.218, 5.062, 20.754], [6.732, 4.891, 19.386], [5.502, 1.527, 21.18], [4.099, 6.699, 20.743], [3.081, 6.708, 24.468], [5.747, 8.462, 23.367], [1.516, 1.548, 19.577], [8.125, 7.014, 18.854], [5.568, 6.688, 19.319], [7.697, 6.85, 16.804], [0.5, 10.386, 15.059], [4.142, 10.194, 16.504], [4.27, 6.076, 15.372], [6.28, 1.279, 17.346], [6.501, 9.787, 11.247], [5.902, 10.142, 16.605], [0.707, 8.707, 17.157], [5.438, 3.18, 19.188], [3.874, 2.394, 17.17], [2.725, 8.659, 18.027], [9.461, 1.338, 16.833], [1.555, 5.102, 19.248], [9.329, 6.004, 16.005], [0.214, 7.666, 15.272], [8.26, 7.813, 11.477], [3.987, 5.81, 13.725], [8.768, 8.599, 16.247], [7.253, 4.949, 17.437], [1.438, 4.481, 11.741], [2.898, 6.323, 18.92], [1.029, 1.509, 15.571], [6.367, 8.57, 17.438], [2.948, 7.197, 15.931], [5.965, 6.695, 15.601], [2.875, 4.978, 20.904], [9.409, 3.694, 17.108]]}, "structure_after_r2SCAN": {"cell_angstrom": [10.5, 10.5, 30.0], "elements": "O Si O O Si Si O O O O O Si O Si O Si O O Si O O O O Si Si O Si O Si O Si O O O Si Si O O Si O O O Si O Si O Si Si Si O O O Si Si O O O Si O O O O O O O Si O O O O O O O O O Hf Hf O O O O O O O O Hf O O O O O O O Hf O O O O O O Hf Hf O O O O Hf O Hf Hf O O O Hf Hf O O O O Hf O O O Hf O Hf O O O Hf Hf Hf O Hf O Hf O Hf Hf Hf Hf O O Hf O O Mo O O Mo O O La La O Mo O La O O O O O O Mo O O O O La", "tags": "10000011001001100010110110111100101010111001000100110000111000100000101021221112222212211222121221111221111112211112122111212222222222111122111111111111111111111111111111", "positions_angstrom": [[8.435, 9.425, 9.53], [5.124, 1.172, 6.13], [5.323, 3.706, 8.468], [8.865, 1.651, 5.832], [7.66, 2.62, 6.351], [10.136, 1.412, 6.802], [4.768, 3.892, 15.955], [3.718, 0.432, 10.29], [8.237, 4.099, 6.099], [4.528, 6.225, 8.474], [0.332, 8.425, 12.202], [8.641, 9.618, 7.959], [7.549, 8.554, 5.108], [3.544, 0.93, 11.837], [3.085, 2.475, 11.818], [0.167, 6.698, 8.494], [8.772, 8.165, 7.257], [3.753, 8.69, 8.934], [2.835, 9.985, 9.325], [9.89, 0.076, 7.681], [9.914, 4.31, 10.071], [5.047, 0.953, 12.46], [0.75, 8.021, 7.697], [9.8, 7.362, 11.467], [1.002, 9.896, 11.732], [2.434, 0.303, 7.993], [7.325, 8.676, 10.451], [10.344, 0.49, 12.058], [2.34, 3.484, 10.822], [3.29, 4.328, 9.847], [5.025, 7.752, 8.518], [9.002, 6.321, 5.289], [6.193, 1.775, 10.187], [10.246, 2.674, 7.831], [9.268, 1.674, 11.761], [6.013, 2.256, 8.664], [8.502, 2.455, 18.841], [3.163, 4.462, 7.07], [10.299, 2.848, 9.425], [0.581, 2.337, 14.77], [7.762, 1.34, 12.251], [3.552, 1.296, 5.749], [1.809, 5.321, 6.768], [2.388, 10.422, 12.438], [9.44, 5.14, 6.317], [1.423, 5.681, 8.321], [2.34, 0.419, 6.383], [10.315, 4.468, 11.66], [8.935, 7.883, 5.649], [7.305, 10.165, 7.235], [1.462, 9.653, 10.175], [9.682, 3.146, 12.372], [4.047, 4.688, 8.462], [1.264, 8.144, 6.148], [5.156, 1.198, 7.767], [0.493, 4.634, 6.048], [6.264, 7.834, 9.575], [6.38, 0.867, 11.534], [9.294, 1.802, 10.137], [9.471, 5.82, 7.795], [0.996, 1.225, 5.978], [10.416, 8.448, 5.244], [9.882, 5.929, 12.267], [2.024, 6.709, 5.902], [6.22, 2.295, 5.639], [6.49, 9.203, 6.187], [7.465, 2.416, 7.955], [5.609, 8.139, 7.042], [10.323, 7.137, 9.974], [2.268, 9.375, 5.861], [1.326, 2.576, 9.912], [5.518, 10.246, 5.452], [4.86, 4.328, 24.54], [3.575, -0.324, 18.694], [7.345, 9.576, 22.772], [8.82, 2.577, 24.159], [10.023, 6.171, 20.409], [8.698, 7.853, 20.718], [0.834, 5.704, 18.863], [2.095, 2.574, 22.773], [4.863, 7.826, 24.536], [7.342, 2.578, 22.776], [10.067, 2.585, 22.572], [4.863, 0.826, 24.536], [3.402, 0.876, 20.842], [6.23, 4.328, 23.066], [4.82, 9.579, 22.579], [6.948, 9.53, 14.682], [6.106, 9.543, 19.088], [2.095, 6.073, 22.775], [2.42, 0.822, 24.586], [10.115, 0.829, 24.525], [0.742, 9.788, 18.895], [0.982, 4.324, 23.058], [0.712, 4.319, 20.915], [7.674, 7.828, 24.587], [2.42, 4.321, 24.588], [0.72, 0.862, 20.929], [0.691, 7.811, 20.917], [2.044, 1.009, 17.054], [10.109, 9.423, 17.181], [0.985, 7.823, 23.056], [4.816, 6.079, 22.581], [5.948, 4.25, 20.882], [3.661, 7.843, 20.082], [3.265, 2.573, 18.875], [7.289, 0.794, 19.244], [0.677, 2.618, 18.958], [7.278, 7.831, 19.314], [0.985, 0.823, 23.055], [7.676, 0.826, 24.586], [8.719, 0.737, 20.653], [8.65, 9.531, 18.669], [9.966, 9.524, 20.488], [4.577, 9.648, 20.455], [2.42, 7.825, 24.587], [3.148, 1.29, 14.762], [7.344, 6.076, 22.777], [2.098, 9.574, 22.77], [4.565, 2.597, 20.509], [1.965, 4.024, 17.235], [5.994, 7.773, 20.963], [10.113, 4.329, 24.532], [9.861, 2.624, 20.474], [10.115, 7.825, 24.527], [8.821, 6.075, 24.16], [4.815, 2.582, 22.581], [10.068, 6.078, 22.571], [7.673, 4.326, 24.59], [3.566, 2.573, 24.165], [8.821, 9.575, 24.157], [6.232, 0.826, 23.065], [10.071, 9.577, 22.571], [3.567, 9.573, 24.163], [8.723, 4.466, 20.368], [7.203, 4.176, 19.089], [5.991, 0.884, 20.877], [4.655, 6.073, 20.434], [3.567, 6.073, 24.165], [6.233, 7.827, 23.064], [2.004, 0.915, 19.289], [8.808, 6.606, 18.499], [6.181, 6.046, 19.029], [8.274, 6.292, 16.516], [1.001, 9.815, 14.716], [4.625, 9.575, 16.192], [4.871, 5.441, 15.078], [6.785, 0.632, 17.019], [6.5, 9.793, 11.225], [6.389, 9.512, 16.271], [1.21, 8.145, 16.823], [5.921, 2.506, 18.876], [4.358, 1.762, 16.858], [3.226, 8.032, 17.722], [10.037, 0.732, 16.529], [2.159, 4.477, 18.914], [9.894, 5.447, 15.691], [0.702, 7.151, 14.916], [8.244, 7.792, 11.462], [4.607, 5.152, 13.427], [9.278, 8.058, 15.889], [7.875, 4.411, 17.202], [1.434, 4.478, 11.743], [3.505, 5.689, 18.584], [1.496, 0.924, 15.295], [6.879, 7.958, 17.122], [3.582, 6.591, 15.631], [6.562, 6.067, 15.289], [3.384, 4.352, 20.586], [9.965, 3.142, 16.84]]}, "run_times": ["melt and quench of 2 cells with the learned potential PET-MAD, 64 runs (170 atoms): 2,538 to 6,444 s each on 4 vCPUs (AMD EPYC, Intel Xeon).", "r²SCAN relaxation, 128 runs (170 atoms): 143 to 1,009 s each on 16 vCPUs (AMD EPYC, Intel Xeon).", "HSE06 single point, 4 runs (170 atoms): 505 to 1,265 s each on 16 vCPUs (AMD EPYC, Intel Xeon)."]}